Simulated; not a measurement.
{"property": "hyperfine couplings of a paramagnetic defect, as ESR and ENDOR would see them", "host": "3C-SiC", "formula": "SiC", "defect": "Au on a site of Si", "symbol": "Au_Si", "charge": -1, "spin_S": "1", "method": "Every coupling is calculated by DFT, and not measured, in the plane-wave PAW program VASP 6.6.1 (a patched build), with the tensors as in Szász, Hornos, Marsman and Gali (Phys. Rev. B 88, 075202). Each is under its method's name: the screened hybrid HSE06; DD-PBE0, an unscreened hybrid with a share of 1/ε∞ = 0.153 of exact exchange (with ε∞ from r²SCAN in our DFT code); the meta-GGA r²SCAN; or the GGA PBEsol. With less exact exchange a trapped carrier tends to spread further. The cell has 216 sites, on r²SCAN's lattice from our DFT code, with the Γ point alone, a cutoff of 400 eV and the PAW files Au, C and Si_GW. The starting structure and the spin came from an earlier search over sites, shapes and spins, in r²SCAN and HSE06 in our DFT code. HSE06 relaxed it at that spin, aiming at forces under 0.05 eV/Å. Each method was then made self-consistent at that one structure and spin, from HSE06's orbitals. The contact term includes VASP's perturbative term for the core's polarisation at Au and C, which VASP finds with a GGA's potential in every method. It leaves out the frozen core's polarisation at Si. No quadrupole coupling is given for Au, as the field gradient there depends too much on the PAW file or on spin–orbit coupling. No zero-field splitting is given, since this method can't give one for spins on heavier atoms or on separate anions. The calculation is scalar-relativistic, with no spin–orbit coupling, and so has no g shift and no orbital term. It has no vibrations either. Nuclear spins, moments and abundances are from EasySpin's table, after Stone (IAEA INDC(NDS)-0658 and 0650).", "lab_check": "For transition-metal guests' own nuclei, the method missed its check against 28 measured couplings: HSE06's median error in a coupling's size was 39%, with 8 within 30%. DD-PBE0's was 39%, r²SCAN's 51% and PBEsol's 48%. Even the 16 d³ and d⁵ ions of V to Fe, which have little orbital moment, were all too small in size in HSE06, by 30 to 57%. The 5 d⁷ and d⁸ ions of Co, Ni and Cu, whose orbital term is left out, were all too large, by 15 to 216%. For nuclei other than transition-metal guests' own, the method passed its check against 73 measured couplings of 45 centres: HSE06's median error in a coupling's size was 7%, with 65 within 30%. DD-PBE0's was 7%, r²SCAN's 10% and PBEsol's 19%. HSE06's median error in 16 measured quadrupole couplings' sizes was 8%, and 58 of 71 centres had the point group of their source's model. Signs weren't checked, and many of the measured values were read from abstracts or from others' tables. Another 8 measured centres have no finished calculation.", "known_error": "In tests in HSE06 on a few centres, the largest coupling of the atom with the most spin changed by up to 7% in a cell twice as large (5 centres, in SiC, AlN, Si₃N₄ and HfO₂), by up to 3% with a higher cutoff and finer grids (9 centres), and by under 1% when relaxed further (10). In the first two of those tests, weaker couplings changed by up to 11% and 6%. All of those were at the Γ point. For five more centres in smaller cells of InGaZnO₄, In₂O₃ and ZnO, three of them at a mean-value point, the higher cutoff and finer grids changed none by over 4%. In narrower gaps the spin reaches further, and the errors are larger: for Se⁺ in Si, in PBEsol, 512 sites on a mesh changed the nearest Si's coupling by about 20%, and a weaker one by over a factor of two. Each PAW file was tested on a few small radicals or free ions, against all-electron X2C in PySCF in the same functional, with the coupling's operator by our own code. Each isotope below has VASP's error in a for the worst test with s-like spin, and for the worst with pure p or d spin, whose a comes from polarisation alone, where there was such a test. Those errors are percentages of the all-electron HSE06 value, and a positive one lies on the side away from zero. With p or d spin, much of r²SCAN's and PBEsol's difference from HSE06 in a is this error in the core's treatment, so b and the atoms' spins compare the functionals more fairly. The field gradients weren't tested in that way. Quadrupole couplings of B, Zn, Ga, Ge and In may be somewhat off. Searching 47 defects again, with three times the random moves, found a state that was over 0.1 eV lower at 5 of their 154 stable charges (3%), all in oxides.", "definitions": "Couplings are for H = S·A·I, with the state's whole spin S, and include the sign of the isotope's magnetic moment. The isotropic part a is the contact term. The axial part b is half of the dipolar principal value of largest size, so an axial tensor has a + 2b along its axis and a − b across it. At g = 2, 28.0 MHz splits a line by 1 mT. Vzz is the electric field gradient's principal value of largest size, and η is |Vxx − Vyy|/|Vzz|. In the methods other than HSE06, b and Vzz are from the principal values whose axes lie nearest to HSE06's. An atom's spin is the net spin, in electrons, of all the space that is nearer to it than to any other atom, so a vacancy's is shared among its neighbours. The parts by angular momentum are those within its PAW sphere, which misses much of a diffuse orbital and can take in some of a neighbour's. Places are in Å from the defect's middle. They and the axes are in the Cartesian frame of the primitive cell below. A small v is a vacancy.", "notes": ["Another state, with Sz = 0, was relaxed too, and in HSE06 lies 0.01 eV above this one, which is too close to tell which is the ground state. That one has opposed spins, and so is a mixture of spin states, whose own energies usually lie further apart.", "Spin lies in the d shell of Au. Except in high-spin d⁵ and octahedral d³, the missing orbital term can change its couplings by up to a factor of three, or even their sign.", "No mesh was run in this host to show the one k-point's error. In most centres in 4H-SiC a mesh moves some shell's coupling by over a tenth in PBEsol, so some here are probably as rough."], "structure_in_HSE06": {"in_words": "One Au lies on a 4-fold site of Si, with 4 C at 2.11 to 2.14 Å.", "atoms_as_element_x_y_z_spin": ["Au 0.00 0.00 0.00 0.43", "C -1.21 -1.22 1.22 0.04", "C -1.16 1.27 -1.27 0.33", "C 1.27 -1.17 -1.26 0.33", "C 1.27 1.26 1.17 0.33"]}, "spin_on_all_atoms_by_element": {"HSE06": {"Au": 0.43, "C": 1.38, "Si": 0.2}, "DD-PBE0": {"Au": 0.42, "C": 1.36, "Si": 0.22}, "r²SCAN": {"Au": 0.41, "C": 1.4, "Si": 0.19}, "PBEsol": {"Au": 0.37, "C": 1.34, "Si": 0.29}}, "isotopes": {"¹⁹⁷Au": {"I": "3/2", "γ/2π_MHz/T": 0.741, "Q_barn": 0.547, "natural_abundance_percent": 100.0, "tests_on_radicals": {"with pure d spin": {"all_electron_a_in_HSE06_MHz": -179, "VASP's_error_percent": {"HSE06": -9, "PBEsol": 14}}, "with s-like spin": {"all_electron_a_in_HSE06_MHz": 2786, "VASP's_error_percent": {"HSE06": 5, "r²SCAN": 8, "PBEsol": 12}}, "VASP's_error_in_b_in_HSE06_percent": 25}}, "¹³C": {"I": "1/2", "γ/2π_MHz/T": 10.708, "natural_abundance_percent": 1.07, "tests_on_radicals": {"with s-like spin": {"all_electron_a_in_HSE06_MHz": 288, "VASP's_error_percent": {"HSE06": 1, "r²SCAN": 9, "PBEsol": 5}}, "with pure p spin": {"all_electron_a_in_HSE06_MHz": 83.2, "VASP's_error_percent": {"HSE06": 5, "r²SCAN": 40}}, "VASP's_error_in_b_in_HSE06_percent": 3}}, "²⁹Si": {"I": "1/2", "γ/2π_MHz/T": -8.465, "natural_abundance_percent": 4.6832, "tests_on_radicals": {"with s-like spin": {"all_electron_a_in_HSE06_MHz": -416, "VASP's_error_percent": {"HSE06": 1, "r²SCAN": -5, "PBEsol": 2}}, "with pure p spin": {"all_electron_a_in_HSE06_MHz": -145, "VASP's_error_percent": {"HSE06": 3, "r²SCAN": -15, "PBEsol": 8}}, "VASP's_error_in_b_in_HSE06_percent": -1}}}, "about_the_shells": "No symmetry was imposed on the runs. The approximate point group has those of the crystal's operations that keep the nearby atoms within 0.07 Å (0.2 Å in a flexible network, if its bonds match), and the main spins and their couplings within 15%, in HSE06 or on a mesh if one was run. Spins and tensors are averaged over it, since the supercell and its k-point often have less symmetry than the defect. Where they split like nuclei by more than that, the group found is too low. A shell is the nuclei of one element that lie about as far from the defect's middle and whose principal values match within about 5% of the largest, by symmetry or by chance. Its values are their mean, and its place, neighbours and axis are those of one of them. Only the defect's own atoms, those with the most spin and the most strongly coupled are given, and none that lies nearly as close to the defect's image in the next cell. The values are for one frozen structure, whose spin can be gathered on fewer atoms than ESR finds. A real centre that hops or tunnels between like distortions shows their average, and one on another of the host's sites may differ.", "approximate_point_group": "C3v", "shells": [{"nucleus": "¹⁹⁷Au", "count": 1, "role": "the defect's own and the one with the most spin in HSE06", "place_Å": "0.00 0.00 0.00", "neighbours": "4 C at 2.11 to 2.14 Å", "spin_on_each_atom": {"HSE06": 0.429, "DD-PBE0": 0.419, "r²SCAN": 0.407, "PBEsol": 0.367}, "spin_in_its_sphere_in_HSE06": {"s": -0.011, "p": 0.156, "d": 0.244}, "isotropic_a_MHz": {"DD-PBE0": -56.6, "r²SCAN": -60.4}, "core's_part_of_a_in_HSE06_MHz": -19.6, "axial_b_MHz": {"HSE06": -10.9, "DD-PBE0": -10.5, "r²SCAN": -10.2, "PBEsol": -8.88}, "principal_values_in_HSE06_MHz": [-89.0, -56.3, -56.3], "axis_of_b_in_HSE06": "0.58 0.58 -0.58"}, {"nucleus": "¹³C", "count": 3, "place_Å": "1.27 1.26 1.17", "from_the_nearest_atom_with_the_most_spin_Å": 2.14, "neighbours": "3 Si at 1.83 to 1.85 Å and 1 Au at 2.14 Å", "spin_on_each_atom": {"HSE06": 0.327, "DD-PBE0": 0.314, "r²SCAN": 0.318, "PBEsol": 0.275}, "spin_in_its_sphere_in_HSE06": {"s": 0.011, "p": 0.174}, "isotropic_a_MHz": {"DD-PBE0": 15.9, "r²SCAN": 27.2}, "core's_part_of_a_in_HSE06_MHz": -18.2, "axial_b_MHz": {"HSE06": 14.5, "DD-PBE0": 13.9, "r²SCAN": 14.5, "PBEsol": 11.7}, "principal_values_in_HSE06_MHz": [48.0, 5.95, 3.12], "axis_of_b_in_HSE06": "0.53 0.53 0.66"}, {"nucleus": "¹³C", "count": 6, "place_Å": "1.13 3.32 3.26", "from_the_nearest_atom_with_the_most_spin_Å": 4.78, "neighbours": "4 Si at 1.87 to 1.90 Å", "spin_on_each_atom": {"HSE06": 0.032, "DD-PBE0": 0.033, "r²SCAN": 0.034, "PBEsol": 0.035}, "spin_in_its_sphere_in_HSE06": {"s": 0.003, "p": 0.018}, "isotropic_a_MHz": {"DD-PBE0": 8.88, "r²SCAN": 10.3}, "core's_part_of_a_in_HSE06_MHz": -1.68, "axial_b_MHz": {"HSE06": 1.73, "DD-PBE0": 1.77, "r²SCAN": 1.86, "PBEsol": 1.86}, "principal_values_in_HSE06_MHz": [12.4, 7.24, 7.22], "axis_of_b_in_HSE06": "0.31 0.67 0.67"}, {"nucleus": "²⁹Si", "count": 3, "place_Å": "2.23 0.04 -2.23", "from_the_nearest_atom_with_the_most_spin_Å": 3.16, "neighbours": "4 C at 1.83 to 1.89 Å", "spin_on_each_atom": {"HSE06": 0.002, "DD-PBE0": 0.003, "r²SCAN": 0.001, "PBEsol": 0.006}, "spin_in_its_sphere_in_HSE06": {"s": -0.002, "p": -0.004, "d": 0.006}, "isotropic_a_MHz": {"DD-PBE0": 7.58, "r²SCAN": 8.25}, "axial_b_MHz": {"HSE06": 0.19, "DD-PBE0": 0.16, "r²SCAN": 0.21, "PBEsol": 0.09}, "principal_values_in_HSE06_MHz": [8.47, 8.32], "axis_of_b_in_HSE06": "0.20 0.96 -0.20"}, {"nucleus": "¹³C", "count": 1, "place_Å": "-1.21 -1.22 1.22", "from_the_nearest_atom_with_the_most_spin_Å": 2.11, "neighbours": "3 Si at 1.81 to 1.82 Å and 1 Au at 2.11 Å", "spin_on_each_atom": {"HSE06": 0.036, "DD-PBE0": 0.04, "r²SCAN": 0.039, "PBEsol": 0.054}, "spin_in_its_sphere_in_HSE06": {"s": -0.001, "p": 0.014}, "isotropic_a_MHz": {"DD-PBE0": -3.5, "r²SCAN": -2.3}, "core's_part_of_a_in_HSE06_MHz": -1.56, "axial_b_MHz": {"HSE06": -1.5, "DD-PBE0": -1.36, "r²SCAN": -1.49, "PBEsol": -0.64}, "principal_values_in_HSE06_MHz": [-7.11, -2.62, -2.62], "axis_of_b_in_HSE06": "0.58 0.58 -0.58"}, {"nucleus": "²⁹Si", "count": 3, "place_Å": "-2.16 -2.17 0.00", "from_the_nearest_atom_with_the_most_spin_Å": 3.06, "neighbours": "4 C at 1.82 to 1.90 Å", "spin_on_each_atom": {"HSE06": 0.013, "DD-PBE0": 0.013, "r²SCAN": 0.012, "PBEsol": 0.015}, "spin_in_its_sphere_in_HSE06": {"s": 0.001, "p": 0.002, "d": 0.003}, "isotropic_a_MHz": {"DD-PBE0": -5.84, "r²SCAN": -6.07}, "axial_b_MHz": {"HSE06": -0.49, "DD-PBE0": -0.49, "r²SCAN": -0.49, "PBEsol": -0.44}, "principal_values_in_HSE06_MHz": [-7.1, -5.68, -5.59], "axis_of_b_in_HSE06": "0.50 0.50 0.71"}, {"nucleus": "²⁹Si", "count": 6, "place_Å": "-2.15 0.03 -2.22", "from_the_nearest_atom_with_the_most_spin_Å": 3.09, "neighbours": "4 C at 1.85 to 1.90 Å", "spin_on_each_atom": {"HSE06": 0.019, "DD-PBE0": 0.02, "r²SCAN": 0.016, "PBEsol": 0.021}, "spin_in_its_sphere_in_HSE06": {"s": -0.001, "p": -0.004, "d": 0.01}, "isotropic_a_MHz": {"DD-PBE0": 4.97, "r²SCAN": 5.64}, "axial_b_MHz": {"HSE06": -0.3, "DD-PBE0": -0.31, "r²SCAN": -0.27, "PBEsol": -0.29}, "principal_values_in_HSE06_MHz": [6.35, 6.08, 5.3], "axis_of_b_in_HSE06": "0.44 0.87 0.24"}, {"nucleus": "¹³C", "count": 3, "place_Å": "3.33 -1.05 -3.32", "from_the_nearest_atom_with_the_most_spin_Å": 4.82, "neighbours": "4 Si at 1.87 to 1.89 Å", "spin_on_each_atom": {"HSE06": 0.017, "DD-PBE0": 0.018, "r²SCAN": 0.019, "PBEsol": 0.021}, "spin_in_its_sphere_in_HSE06": {"s": 0.001, "p": 0.01}, "isotropic_a_MHz": {"DD-PBE0": 2.85, "r²SCAN": 3.48}, "core's_part_of_a_in_HSE06_MHz": -0.98, "axial_b_MHz": {"HSE06": 1.04, "DD-PBE0": 1.08, "r²SCAN": 1.16, "PBEsol": 1.23}, "principal_values_in_HSE06_MHz": [5.14, 2.05, 2.02], "axis_of_b_in_HSE06": "-0.67 0.31 0.67"}], "agreement_between_methods": {"about": "Each is against HSE06. The overlap is 1 − Σ|s − s′|/Σ(|s| + |s′|) over all atoms, and is 1 where their spins are the same. The counts and the mean are over the shells above that have a principal value of 5 MHz or more in HSE06, and the mean is of the changes' sizes, in the principal value whose axis lies nearest to that of HSE06's largest.", "DD-PBE0": {"overlap_of_the_atoms'_spins": 0.98, "shells_with_the_same_sign_of_a": "8 of 8", "same_strongest_shell": true, "mean_change_in_the_largest_principal_value_percent": 9}, "r²SCAN": {"overlap_of_the_atoms'_spins": 0.97, "shells_with_the_same_sign_of_a": "8 of 8", "same_strongest_shell": true, "mean_change_in_the_largest_principal_value_percent": 11}, "PBEsol": {"overlap_of_the_atoms'_spins": 0.89, "shells_with_the_same_sign_of_a": "8 of 8", "same_strongest_shell": true, "mean_change_in_the_largest_principal_value_percent": 33}}, "host_crystal": {"space_group": "F-43m", "primitive_cell_Å": ["2.1783 -2.1783 0.0000", "-2.1783 0.0000 -2.1783", "2.1783 2.1783 0.0000"], "supercell_matrix": [[-3, 0, 3], [-3, 0, -3], [-3, -6, -3]], "nearest_image_Å": 13.1}, "run_times": ["a rough start in PBEsol or PBEsol+U, an HSE06 relaxation, and the couplings in HSE06 and then in the three other methods, in VASP (216 atoms): 5,060 s on 16 vCPUs (AMD EPYC).", "a rough start in PBEsol or PBEsol+U and an HSE06 relaxation of the other state, in VASP (216 atoms): 3,741 s on 16 vCPUs (Intel Xeon)."]}